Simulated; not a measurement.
{"series": "Core levels after adsorption of HfCl4 on metals with adsorbed O", "what_changes": "the metal, with its usual cover of O", "about": "These values are gathered from the members' own records, and the series may have further members that aren't given here. A pair of members is compared in the methods that have both. The methods disagree on it if two put it in opposite orders, each by more than any stated margin, and it's otherwise too close to tell if one is within that margin. Signs are counted likewise. A percentage is null where the mean size is within the margin. Agreement between methods doesn't show that they're right.", "quantities": [{"quantity": "Hf 4f7/2 binding energy from the Fermi level, in eV", "methods_and_checks": ["Plane-wave PAW DFT in VASP 6.6.1, as the difference of total energies with and without a core hole, corrected on a surface for the hole's periodic images. Each functional takes the same structure, which r²SCAN+rVV10 in our DFT code relaxed, mostly from a learned potential's proposal. Each element's binding energies are tied to one measured line, so the functionals' agreement on their size shows little, and it's their changes between members that test them. The runs have a frozen core, and on our test molecules r²SCAN's 2p shifts of Al, Si, P and S were on average 6 to 7% larger than all-electron PySCF's, by up to 0.6 eV, and some metals' were off by as large a share or more. A small shift whose initial- and final-state parts nearly cancel can be off by a larger one. A member with unlike atoms of an element gives the sort that its note names. Unless the quantity names an element, that atom can be of another element from one member to the next, as the one that binds comes first. Outside metals each face has its own zero, its vacuum level, so a change of binding energy between faces includes that of their potentials, and spectra wouldn't show it as it stands. Members can differ in their site and coverage, and their own records have the known errors."], "members": [{"member": "Mo(110), with half a layer of O in threefold hollows (2×1)", "note": "4f7/2 of Hf in HfCl4, bonded to 4 Cl, and to 2 O of the surface; its sort is unchecked against measurements", "r²SCAN": 16.76, "RPBE": 16.51, "PBEsol": 16.36}, {"member": "Ru(0001), with a quarter layer of O in hcp hollows (2×2)", "note": "4f7/2 of Hf in HfCl4, bonded to 4 Cl, and to O of the surface; its sort is unchecked against measurements", "r²SCAN": 16.25, "RPBE": 16.04, "PBEsol": 15.92}, {"member": "Ir(111), with a quarter layer of O in fcc hollows (2×2)", "note": "4f7/2 of Hf in HfCl4, bonded to 4 Cl, and to O of the surface; its sort is unchecked against measurements", "r²SCAN": 16.19, "RPBE": 16.01, "PBEsol": 15.88}], "agreement": {"margin": 0.1, "all methods": {"on_each_member's_sign": {"agree": 3, "disagree": 0}, "on_each_pair's_order": {"agree": 2, "disagree": 0, "too_close_to_tell": 1}}, "RPBE against r²SCAN": {"on_each_member's_sign": {"agree": 3, "disagree": 0}, "on_each_pair's_order": {"agree": 2, "disagree": 0, "too_close_to_tell": 1}, "mean_difference": -0.213, "mean_absolute_difference_as_percent_of_the_mean_size": 1.3, "mean_absolute_difference_in_changes_between_members_as_percent_of_their_mean_size": 12.3}, "PBEsol against r²SCAN": {"on_each_member's_sign": {"agree": 3, "disagree": 0}, "on_each_pair's_order": {"agree": 2, "disagree": 0, "too_close_to_tell": 1}, "mean_difference": -0.347, "mean_absolute_difference_as_percent_of_the_mean_size": 2.1, "mean_absolute_difference_in_changes_between_members_as_percent_of_their_mean_size": 15.8}}}, {"quantity": "shift from free HfCl4's Hf bonded to 4 Cl, in eV", "methods_and_checks": ["Plane-wave PAW DFT in VASP 6.6.1, as the difference of total energies with and without a core hole, corrected on a surface for the hole's periodic images. Each functional takes the same structure, which r²SCAN+rVV10 in our DFT code relaxed, mostly from a learned potential's proposal. Each element's binding energies are tied to one measured line, so the functionals' agreement on their size shows little, and it's their changes between members that test them. The runs have a frozen core, and on our test molecules r²SCAN's 2p shifts of Al, Si, P and S were on average 6 to 7% larger than all-electron PySCF's, by up to 0.6 eV, and some metals' were off by as large a share or more. A small shift whose initial- and final-state parts nearly cancel can be off by a larger one. A member with unlike atoms of an element gives the sort that its note names. Unless the quantity names an element, that atom can be of another element from one member to the next, as the one that binds comes first. Outside metals each face has its own zero, its vacuum level, so a change of binding energy between faces includes that of their potentials, and spectra wouldn't show it as it stands. Members can differ in their site and coverage, and their own records have the known errors."], "members": [{"member": "Mo(110), with half a layer of O in threefold hollows (2×1)", "note": "4f7/2 of Hf in HfCl4, bonded to 4 Cl, and to 2 O of the surface; counted from free HfCl4's Hf bonded to 4 Cl; its sort is unchecked against measurements", "r²SCAN": -2.42, "RPBE": -2.5, "PBEsol": -2.37}, {"member": "Ru(0001), with a quarter layer of O in hcp hollows (2×2)", "note": "4f7/2 of Hf in HfCl4, bonded to 4 Cl, and to O of the surface; counted from free HfCl4's Hf bonded to 4 Cl; its sort is unchecked against measurements", "r²SCAN": -2.81, "RPBE": -2.85, "PBEsol": -2.67}, {"member": "Ir(111), with a quarter layer of O in fcc hollows (2×2)", "note": "4f7/2 of Hf in HfCl4, bonded to 4 Cl, and to O of the surface; counted from free HfCl4's Hf bonded to 4 Cl; its sort is unchecked against measurements", "r²SCAN": -2.37, "RPBE": -2.43, "PBEsol": -2.28}], "agreement": {"margin": 0.1, "all methods": {"on_each_member's_sign": {"agree": 3, "disagree": 0}, "on_each_pair's_order": {"agree": 2, "disagree": 0, "too_close_to_tell": 1}}, "RPBE against r²SCAN": {"on_each_member's_sign": {"agree": 3, "disagree": 0}, "on_each_pair's_order": {"agree": 2, "disagree": 0, "too_close_to_tell": 1}, "mean_difference": -0.06, "mean_absolute_difference_as_percent_of_the_mean_size": 2.4, "mean_absolute_difference_in_changes_between_members_as_percent_of_their_mean_size": 9.1}, "PBEsol against r²SCAN": {"on_each_member's_sign": {"agree": 3, "disagree": 0}, "on_each_pair's_order": {"agree": 2, "disagree": 0, "too_close_to_tell": 1}, "mean_difference": 0.0933, "mean_absolute_difference_as_percent_of_the_mean_size": 3.7, "mean_absolute_difference_in_changes_between_members_as_percent_of_their_mean_size": 20.5}}}, {"quantity": "Cl 2p3/2 binding energy from the Fermi level, in eV", "methods_and_checks": ["Plane-wave PAW DFT in VASP 6.6.1, as the difference of total energies with and without a core hole, corrected on a surface for the hole's periodic images. Each functional takes the same structure, which r²SCAN+rVV10 in our DFT code relaxed, mostly from a learned potential's proposal. Each element's binding energies are tied to one measured line, so the functionals' agreement on their size shows little, and it's their changes between members that test them. The runs have a frozen core, and on our test molecules r²SCAN's 2p shifts of Al, Si, P and S were on average 6 to 7% larger than all-electron PySCF's, by up to 0.6 eV, and some metals' were off by as large a share or more. A small shift whose initial- and final-state parts nearly cancel can be off by a larger one. A member with unlike atoms of an element gives the sort that its note names. Unless the quantity names an element, that atom can be of another element from one member to the next, as the one that binds comes first. Outside metals each face has its own zero, its vacuum level, so a change of binding energy between faces includes that of their potentials, and spectra wouldn't show it as it stands. Members can differ in their site and coverage, and their own records have the known errors."], "members": [{"member": "Mo(110), with half a layer of O in threefold hollows (2×1)", "note": "2p3/2 of Cl in HfCl4, bonded to Hf, and to 2 Mo of the surface; its sort is unchecked against measurements", "r²SCAN": 198.94, "RPBE": 198.94, "PBEsol": 198.96}, {"member": "Ru(0001), with a quarter layer of O in hcp hollows (2×2)", "note": "2p3/2 of Cl in HfCl4, bonded to Hf, and to Ru of the surface; its sort is unchecked against measurements", "r²SCAN": 198.58, "RPBE": 198.63, "PBEsol": 198.64}, {"member": "Ir(111), with a quarter layer of O in fcc hollows (2×2)", "note": "2p3/2 of Cl in HfCl4, bonded to Hf, and to Ir of the surface; its sort is unchecked against measurements", "r²SCAN": 198.28, "RPBE": 198.36, "PBEsol": 198.39}], "agreement": {"margin": 0.1, "all methods": {"on_each_member's_sign": {"agree": 3, "disagree": 0}, "on_each_pair's_order": {"agree": 3, "disagree": 0}}, "RPBE against r²SCAN": {"on_each_member's_sign": {"agree": 3, "disagree": 0}, "on_each_pair's_order": {"agree": 3, "disagree": 0}, "mean_difference": 0.0433, "mean_absolute_difference_as_percent_of_the_mean_size": 0.0, "mean_absolute_difference_in_changes_between_members_as_percent_of_their_mean_size": 12.1}, "PBEsol against r²SCAN": {"on_each_member's_sign": {"agree": 3, "disagree": 0}, "on_each_pair's_order": {"agree": 3, "disagree": 0}, "mean_difference": 0.0633, "mean_absolute_difference_as_percent_of_the_mean_size": 0.0, "mean_absolute_difference_in_changes_between_members_as_percent_of_their_mean_size": 13.6}}}, {"quantity": "shift from free HfCl4's Cl bonded to Hf, in eV", "methods_and_checks": ["Plane-wave PAW DFT in VASP 6.6.1, as the difference of total energies with and without a core hole, corrected on a surface for the hole's periodic images. Each functional takes the same structure, which r²SCAN+rVV10 in our DFT code relaxed, mostly from a learned potential's proposal. Each element's binding energies are tied to one measured line, so the functionals' agreement on their size shows little, and it's their changes between members that test them. The runs have a frozen core, and on our test molecules r²SCAN's 2p shifts of Al, Si, P and S were on average 6 to 7% larger than all-electron PySCF's, by up to 0.6 eV, and some metals' were off by as large a share or more. A small shift whose initial- and final-state parts nearly cancel can be off by a larger one. A member with unlike atoms of an element gives the sort that its note names. Unless the quantity names an element, that atom can be of another element from one member to the next, as the one that binds comes first. Outside metals each face has its own zero, its vacuum level, so a change of binding energy between faces includes that of their potentials, and spectra wouldn't show it as it stands. Members can differ in their site and coverage, and their own records have the known errors."], "members": [{"member": "Mo(110), with half a layer of O in threefold hollows (2×1)", "note": "2p3/2 of Cl in HfCl4, bonded to Hf, and to 2 Mo of the surface; counted from free HfCl4's Cl bonded to Hf; its sort is unchecked against measurements", "r²SCAN": -2.09, "RPBE": -2.18, "PBEsol": -2.02}, {"member": "Ru(0001), with a quarter layer of O in hcp hollows (2×2)", "note": "2p3/2 of Cl in HfCl4, bonded to Hf, and to Ru of the surface; counted from free HfCl4's Cl bonded to Hf; its sort is unchecked against measurements", "r²SCAN": -2.33, "RPBE": -2.38, "PBEsol": -2.19}, {"member": "Ir(111), with a quarter layer of O in fcc hollows (2×2)", "note": "2p3/2 of Cl in HfCl4, bonded to Hf, and to Ir of the surface; counted from free HfCl4's Cl bonded to Hf; its sort is unchecked against measurements", "r²SCAN": -2.14, "RPBE": -2.19, "PBEsol": -2.02}], "agreement": {"margin": 0.1, "all methods": {"on_each_member's_sign": {"agree": 3, "disagree": 0}, "on_each_pair's_order": {"agree": 2, "disagree": 0, "too_close_to_tell": 1}}, "RPBE against r²SCAN": {"on_each_member's_sign": {"agree": 3, "disagree": 0}, "on_each_pair's_order": {"agree": 2, "disagree": 0, "too_close_to_tell": 1}, "mean_difference": -0.0633, "mean_absolute_difference_as_percent_of_the_mean_size": 2.9, "mean_absolute_difference_in_changes_between_members_as_percent_of_their_mean_size": 16.7}, "PBEsol against r²SCAN": {"on_each_member's_sign": {"agree": 3, "disagree": 0}, "on_each_pair's_order": {"agree": 2, "disagree": 0, "too_close_to_tell": 1}, "mean_difference": 0.11, "mean_absolute_difference_as_percent_of_the_mean_size": 5.0, "mean_absolute_difference_in_changes_between_members_as_percent_of_their_mean_size": 29.2}}}, {"quantity": "shift from the substrate's own line, of a surface atom that the species has changed, in eV", "methods_and_checks": ["Plane-wave PAW DFT in VASP 6.6.1, as the difference of total energies with and without a core hole, corrected on a surface for the hole's periodic images. Each functional takes the same structure, which r²SCAN+rVV10 in our DFT code relaxed, mostly from a learned potential's proposal. Each element's binding energies are tied to one measured line, so the functionals' agreement on their size shows little, and it's their changes between members that test them. The runs have a frozen core, and on our test molecules r²SCAN's 2p shifts of Al, Si, P and S were on average 6 to 7% larger than all-electron PySCF's, by up to 0.6 eV, and some metals' were off by as large a share or more. A small shift whose initial- and final-state parts nearly cancel can be off by a larger one. A member with unlike atoms of an element gives the sort that its note names. Unless the quantity names an element, that atom can be of another element from one member to the next, as the one that binds comes first. Outside metals each face has its own zero, its vacuum level, so a change of binding energy between faces includes that of their potentials, and spectra wouldn't show it as it stands. Members can differ in their site and coverage, and their own records have the known errors."], "members": [{"member": "Mo(110), with half a layer of O in threefold hollows (2×1)", "note": "3d5/2 of surface Mo bonded to O and 10 Mo, and to Cl of the species; its sort is unchecked against measurements", "r²SCAN": 0.1, "RPBE": 0.07, "PBEsol": 0.08}, {"member": "Ru(0001), with a quarter layer of O in hcp hollows (2×2)", "note": "3d5/2 of surface Ru bonded to 9 Ru, and to Cl of the species; its sort is unchecked against measurements", "r²SCAN": -0.31, "RPBE": -0.28, "PBEsol": -0.25}, {"member": "Ir(111), with a quarter layer of O in fcc hollows (2×2)", "note": "4f7/2 of surface Ir bonded to 9 Ir, and to Cl of the species; its sort is unchecked against measurements", "r²SCAN": -0.35, "RPBE": -0.34, "PBEsol": -0.33}], "agreement": {"margin": 0.1, "all methods": {"on_each_member's_sign": {"agree": 2, "disagree": 0, "too_close_to_tell": 1}, "on_each_pair's_order": {"agree": 2, "disagree": 0, "too_close_to_tell": 1}}, "RPBE against r²SCAN": {"on_each_member's_sign": {"agree": 2, "disagree": 0, "too_close_to_tell": 1}, "on_each_pair's_order": {"agree": 2, "disagree": 0, "too_close_to_tell": 1}, "mean_difference": 0.00333, "mean_absolute_difference_as_percent_of_the_mean_size": 9.2, "mean_absolute_difference_in_changes_between_members_as_percent_of_their_mean_size": 13.3}, "PBEsol against r²SCAN": {"on_each_member's_sign": {"agree": 2, "disagree": 0, "too_close_to_tell": 1}, "on_each_pair's_order": {"agree": 2, "disagree": 0, "too_close_to_tell": 1}, "mean_difference": 0.02, "mean_absolute_difference_as_percent_of_the_mean_size": 13.2, "mean_absolute_difference_in_changes_between_members_as_percent_of_their_mean_size": 17.8}}}]}